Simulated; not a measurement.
{"formula": "Y2Pd4InGa3", "space_group": "P-4m2", "property": "electric field gradients and quadrupole couplings", "method": {"name": "r²SCAN", "program": "our DFT code", "known_error": "In our tests on 74 crystals, 83 quadrupole couplings of various elements lay typically 10% from the measured ones, and within 25% four times in five, though small ones can be far off."}, "notes": ["The gradients are for atoms at rest. Vzz is the tensor's principal value of largest size. A coupling is the size of eQVzz/h, for the isotope's tabulated quadrupole moment Q (Stone, IAEA, INDC(NDS)-0833, 2021). A site's number counts its element's sites in the structure's order.", "Spin–orbit coupling is left out, which can move the gradients at and beside In. In our tests it moved some heavy elements' by next to nothing, and Bi's in Bi₂Se₃ by over half."], "caution": "Some of these results are doubtful; see the notes after them.", "structure": {"cell": {"a": 4.091, "c": 11.316}, "sites": [["Y", "2g", 0, 0.5, 0.2466], ["Pd", "1a", 0, 0, 0], ["Pd", "1b", 0.5, 0.5, 0], ["Pd", "2g", 0, 0.5, 0.6548], ["In", "1c", 0.5, 0.5, 0.5], ["Ga", "1d", 0, 0, 0.5], ["Ga", "2g", 0, 0.5, 0.871]], "relaxed_in": "r²SCAN", "starting_structure": "a calculated one from the Alexandria database"}, "values": {"sites": {"Y": {"Vzz_1e21_V_per_m2": 4.25, "asymmetry": 0.13}, "Pd1": {"Vzz_1e21_V_per_m2": 1.38, "asymmetry": 0.0, "isotope": "105Pd", "quadrupole_coupling_size_MHz": 22.0, "highest_NQR_line_MHz": 6.6}, "Pd2": {"Vzz_1e21_V_per_m2": 1.37, "asymmetry": 0.0, "isotope": "105Pd", "quadrupole_coupling_size_MHz": 21.9, "highest_NQR_line_MHz": 6.56}, "Pd3": {"Vzz_1e21_V_per_m2": -3.69, "asymmetry": 0.1, "isotope": "105Pd", "quadrupole_coupling_size_MHz": 58.9, "highest_NQR_line_MHz": 17.6}, "In": {"Vzz_1e21_V_per_m2": -9.71, "asymmetry": 0.0, "isotope": "115In", "quadrupole_coupling_size_MHz": 181, "highest_NQR_line_MHz": 30.2}, "Ga1": {"Vzz_1e21_V_per_m2": -4.06, "asymmetry": 0.0, "Vzz_axis": "along c", "isotope": "69Ga", "quadrupole_coupling_size_MHz": 16.8, "highest_NQR_line_MHz": 8.4}, "Ga2": {"Vzz_1e21_V_per_m2": -5.15, "asymmetry": 0.01, "Vzz_axis": "along c (towards a neighbouring Pd)", "isotope": "69Ga", "quadrupole_coupling_size_MHz": 21.3, "highest_NQR_line_MHz": 10.6}}}, "ground_state": {"method": "r²SCAN", "program": "our DFT code", "energy_above_hull_meV_per_atom": 34, "magnetic_order": "none"}, "notes_on_the_results": {"notes": ["By Löwdin's projections, Ga1's p orbital along the axis of Vzz holds 0.90 electrons, and the two across it 0.72 each on average; Ga2's p orbital along the axis of Vzz holds 0.85 electrons, and the two across it 0.79 each on average. These counts move charge from anions to cations, so they compare only between sites with like neighbours, and to about 0.03 electron. In our tests an imbalance of under 0.2 electron followed the gradient poorly.", "The gradient at Pd1, Pd2 and Pd3 is what is left of large parts that cancel. In our repeats of gradients over 0.3 × 10²¹ V/m² that passed our other checks, our DFT code's and VASP's sizes differed by over a quarter at 3 of 36 sites of Pd and 12 of 55 of Pt.", "At Y, Pd1, Pd2, Pd3 and In, a coarser mesh of k-points may change the gradient by up to a quarter, or by 0.04 × 10²¹ V/m² where it is small."]}, "run_times": {"this_property": ["Our DFT code, r²SCAN single point with electric field gradients (10 atoms, 1,960 k-points): 24 s on 16 vCPUs (AMD EPYC).", "Our DFT code, r²SCAN single point with electric field gradients (10 atoms, 968 k-points): 54 s on 4 vCPUs (AMD EPYC).", "Our DFT code, r²SCAN single point (10 atoms, 432 k-points): 42 s on 4 vCPUs (AMD EPYC).", "Together these used 13 vCPU-minutes."]}}